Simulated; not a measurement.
{"formula": "Cu2HgSiTeS3", "space_group": "Cm", "property": "Seebeck coefficient against doping and temperature", "of": {"carriers": "electrons"}, "method": {"name": "Boltzmann equation at a constant relaxation time, on r²SCAN's bands with spin–orbit coupling", "program": "The DFT code and BoltzTraP2 26.3.1", "known_error": "In our tests on 18 doped crystals with gaps under 1 eV in r²SCAN, it missed 76 measured coefficients by 24 μV/K in the median, and nine in ten by under 100."}, "notes": ["BoltzTraP2 interpolated the bands from 592 k-points that symmetry leaves distinct, and misses further points near the edges by about 1 meV.", "The undoped values hang on the gap, and the coefficient above all on the assumption that electrons and holes have the same relaxation time. At 300 K they hold only for a perfect crystal, since a real one's defects can outnumber so few carriers. At 300 K the coefficient can be tens of μV/K off, since the sums count no state over 18 kT from the Fermi level.", "Each mass is that of one parabolic band with as many electrons and the same conductivity or Seebeck coefficient. Those are of the electrons alone, and count the undoped crystal's own among them.", "The values without an axis are for grains of all orientations side by side. In so low a symmetry the axes are the conductivity's principal ones, which are found anew at each doping and temperature.", "While one sign of carrier conducts, the coefficient depends on how the relaxation time changes with energy, and not on its length. The second set of values has scattering in proportion to the density of states, which in doped crystals missed measurements by more, nearly always falling short, and sometimes had the wrong sign.", "Doping only moves the Fermi level in the static crystal's bands, which is crude at 10²¹ per cm³. Phonon drag and polarons are left out, and whether the crystal can be so doped or so heated isn't calculated.", "The remaining notes are on the crystal's structure and ground state.", "r²SCAN puts Cu's and Ag's filled d levels too high, so such a compound's gap is typically 0.6 to 1.1 eV too narrow, and can close."], "caution": "Some of these results are doubtful; see the notes after them.", "structure": {"cell": {"a": 8.026, "b": 7.975, "c": 6.559, "beta": 125.86}, "sites": [["Cu", "4b", 0, 0.2242, 0], ["Hg", "2a", 0.4974, 0, 0.4831], ["Si", "2a", 0.9566, 0, 0.454], ["Te", "2a", 0.341, 0, 0.7563], ["S", "2a", 0.8876, 0, 0.7272], ["S", "4b", 0.348, 0.2834, 0.2122]], "relaxed_in": "r²SCAN", "starting_structure": "a calculated one from the Open Quantum Materials Database"}, "values": {"net_doping_per_cm3": [1e+18, 1e+19, 1e+20, 1e+21], "seebeck_coefficient_microvolt_per_K": {"300 K": [-332, -168, -59, null], "600 K": [-406, -265, -114, null], "900 K": [-218, -284, -162, null]}, "seebeck_coefficient_with_scattering_by_density_of_states_microvolt_per_K": {"300 K": [-231, -82, -24, null], "600 K": [-341, -172, -52, null], "900 K": [-282, -222, -82, null]}, "seebeck_coefficient_by_axis_microvolt_per_K": {"best conducting": {"300 K": [-336, -170, -64, null], "600 K": [-427, -265, -122, null], "900 K": [-169, -281, -172, null]}, "second": {"300 K": [-347, -180, -59, null], "600 K": [-399, -277, -114, null], "900 K": [-295, -303, -164, null]}, "third": {"300 K": [-309, -149, -49, null], "600 K": [-382, -241, -95, null], "900 K": [-181, -250, -133, null]}}, "conductivity_over_relaxation_time_1e18_per_ohm_m_s": {"300 K": [0.13, 1.2, 9.3, null], "600 K": [0.13, 1.0, 8.8, null], "900 K": [0.56, 1.1, 8.2, null]}, "conductivity_over_relaxation_time_by_axis_1e18_per_ohm_m_s": {"best conducting": {"300 K": [0.15, 1.5, 11, null], "600 K": [0.15, 1.3, 11, null], "900 K": [0.73, 1.4, 10, null]}, "second": {"300 K": [0.13, 1.3, 11, null], "600 K": [0.14, 1.2, 11, null], "900 K": [0.63, 1.3, 10, null]}, "third": {"300 K": [0.1, 0.84, 5.1, null], "600 K": [0.082, 0.66, 4.6, null], "900 K": [0.33, 0.63, 4.0, null]}}, "undoped_seebeck_coefficient_microvolt_per_K": {"300 K": -499, "600 K": -265, "900 K": -194}, "undoped_seebeck_coefficient_with_scattering_by_density_of_states_microvolt_per_K": {"300 K": -841, "600 K": -422, "900 K": -288}, "undoped_seebeck_coefficient_by_axis_microvolt_per_K": {"best conducting": {"300 K": -275, "600 K": -164, "900 K": -136}, "second": {"300 K": -608, "600 K": -374, "900 K": -282}, "third": {"300 K": -687, "600 K": -278, "900 K": -159}}, "undoped_conductivity_over_relaxation_time_1e18_per_ohm_m_s": {"300 K": 0.00011, "600 K": 0.052, "900 K": 0.53}, "undoped_conductivity_over_relaxation_time_by_axis_1e18_per_ohm_m_s": {"best conducting": {"300 K": 0.00012, "600 K": 0.065, "900 K": 0.69}, "second": {"300 K": 0.00012, "600 K": 0.057, "900 K": 0.58}, "third": {"300 K": 8e-05, "600 K": 0.034, "900 K": 0.31}}, "undoped_carriers_of_each_sign_per_cm3": {"300 K": 650000000000000.0, "600 K": 3.8e+17, "900 K": 4.5e+18}, "fermi_level_above_the_conduction_band_bottom_eV": {"300 K": [-0.03, 0.05, 0.2, null], "600 K": [-0.12, 0.0, 0.18, null], "900 K": [-0.13, -0.06, 0.15, null]}, "conductivity_mass_in_electron_masses": {"300 K": [0.22, 0.24, 0.3, null], "600 K": [0.26, 0.27, 0.32, null], "900 K": [0.3, 0.31, 0.35, null]}, "seebeck_mass_in_electron_masses": {"300 K": [0.28, 0.34, 0.43, null], "600 K": [0.37, 0.39, 0.46, null], "900 K": [0.43, 0.44, 0.49, null]}, "highest_power_factor_over_relaxation_time_1e10_W_per_m_K2_s": {"300 K": 3.8, "600 K": 13, "900 K": 26}, "doping_at_that_power_factor_per_cm3": {"300 K": 3e+19, "600 K": 8e+20, "900 K": 8e+20}, "seebeck_coefficient_at_that_power_factor_microvolt_per_K": {"300 K": -113, "600 K": -54, "900 K": -77}, "with_a_coefficient_of_at_least_100_microvolt_per_K": {"highest_power_factor_over_relaxation_time_1e10_W_per_m_K2_s": {"600 K": 11, "900 K": 25}, "doping_at_that_power_factor_per_cm3": {"600 K": 1e+20, "900 K": 4e+20}, "seebeck_coefficient_at_that_power_factor_microvolt_per_K": {"600 K": -116, "900 K": -100}}, "gap_of_these_bands_eV": 0.53}, "ground_state": {"method": "r²SCAN", "program": "dft", "energy_above_hull_meV_per_atom": 91, "magnetic_order": "none"}, "notes_on_the_results": {"notes": ["The undoped crystal's own electrons and holes change the coefficient by 10 μV/K or more up to 10¹⁸ per cm³ at 600 K and up to 10¹⁹ at 900 K, and the second set's often at heavier doping and lower temperature too. Those values hang on the gap, and on giving electrons and holes the same relaxation time. r²SCAN usually makes a gap too narrow. HSE06 gives these bands a gap of 1.21 eV.", "The bands have a gap of 0.53 eV, against a gap of 0.52 eV without spin–orbit coupling.", "Within 0.3 eV of their bottom, the conduction bands have minima at Γ (one valley) and at the zone-boundary point k = (0, 1, 0) (one valley, 0.05 eV higher). Here k is in the reciprocal axes of the conventional cell. Valleys with a barrier of under 15 meV between them count as one.", "A null Seebeck coefficient at one doping is where the Fermi level would lie over 0.5 eV beyond the gap, which wasn't calculated.", "The highest power factor is sought among the dopings of 10¹⁷ to 10²¹ per cm³ that give the coefficient the carriers' own sign, and leave the Fermi level within 0.5 eV of the gap. At 600 K it is still rising at one of those limits. At 600 and 900 K its coefficient is under 100 μV/K in size, so the carriers' own conduction of heat would leave a poor thermoelectric."]}, "run_times": {"this_property": ["r²SCAN+SOC single point with band energies, 4 runs (8 atoms, 5×5×5 k-mesh): from 18 s (bands at 72 k-points) to 64 s (bands at 270 k-points) on 16 vCPUs (AMD EPYC), summing to 2.6 min.", "BoltzTraP2, band interpolation and Boltzmann transport (8 atoms, 12 bands, 592 irreducible k-points): 48 s on 4 vCPUs (AMD EPYC).", "BoltzTraP2, band interpolation and search for valleys (8 atoms, 12 bands, 592 irreducible k-points): 42 s on 4 vCPUs (AMD EPYC).", "Together these used 47 vCPU-minutes."]}}